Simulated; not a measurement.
{"formula": "ScGeO", "space_group": "P4/nmm", "property": "electric field gradients and quadrupole couplings", "method": {"name": "r²SCAN", "program": "dft", "known_error": "In our tests on 74 crystals, 83 quadrupole couplings of various elements lay typically 10% from the measured ones, and within 25% four times in five, though small ones can be far off."}, "notes": ["The gradients are for atoms at rest. Vzz is the tensor's principal value of largest size. A coupling is the size of eQVzz/h, for the isotope's tabulated quadrupole moment Q (Stone, IAEA, INDC(NDS)-0833, 2021)."], "caution": "Some of these results are doubtful; see the notes after them.", "values": {"sites": {"Sc": {"Vzz_1e21_V_per_m2": 2.48, "asymmetry": 0.0, "Vzz_axis": "along c", "isotope": "45Sc", "quadrupole_coupling_size_MHz": 13.2, "highest_NQR_line_MHz": 2.83}, "Ge": {"Vzz_1e21_V_per_m2": -10.7, "asymmetry": 0.0, "isotope": "73Ge", "quadrupole_coupling_size_MHz": 50.7, "highest_NQR_line_MHz": 8.46}, "O": {"Vzz_1e21_V_per_m2": 0.63, "asymmetry": 0.0, "isotope": "17O", "quadrupole_coupling_size_MHz": 0.389, "highest_NQR_line_MHz": 0.117}}}, "structure": {"origin_choice": 2, "cell": {"a": 3.71, "c": 6.811}, "sites": [["Sc", "2c", 0.25, 0.25, 0.3596], ["Ge", "2a", 0.75, 0.25, 0], ["O", "2b", 0.75, 0.25, 0.5]], "relaxed_in": "r²SCAN", "starting_structure": "a calculated one from the Alexandria database"}, "ground_state": {"method": "r²SCAN", "program": "dft", "energy_above_hull_meV_per_atom": 88, "magnetic_order": "none"}, "notes_on_the_results": {"notes": ["At Ge and O, a coarser mesh of k-points may change the gradient by up to a quarter, or by 0.04 × 10²¹ V/m² where it is small."]}, "run_times": {"this_property": ["r²SCAN single point with electric field gradients (6 atoms, 4,096 k-points): 10 s on 16 vCPUs (AMD EPYC).", "r²SCAN single point with electric field gradients (6 atoms, 1,960 k-points): 15 s on 4 vCPUs (AMD EPYC).", "Together these used 3.7 vCPU-minutes."]}}